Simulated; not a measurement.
{"title": "Al in place of Ga, by its depth in GaN(000-1)-2×2 with Ga adatoms", "sort": "surface segregation", "process": "epitaxy on GaN from the vapour, or its doping, pretreatment or contamination", "equation": "Al (deep) + Ga (shallow) → Al (shallow) + Ga (deep)", "surface": "GaN(000-1)-2×2 with Ga adatoms: the face that ends in N, with one adatom over a hollow and one rest atom in each 2×2 unit. It is clean.", "series": [{"series": "surface segregation, as the face changes (dopant: Al; its sublattice: cation sites; crystal: GaN; cover: none)", "what_changes": "the face", "here": "(000-1)-2×2 with metal adatoms"}, {"series": "surface segregation, as the dopant changes (its sublattice: cation sites; crystal: GaN; face: (000-1)-2×2 with metal adatoms; cover: none)", "what_changes": "the dopant", "here": "Al"}], "method": {"slab": "The slab has 10 atomic layers, and was built at the bulk's r²SCAN+rVV10 lattice constants. Its lowest two layers are held, as is the underside's ending of H on three dangling bonds in four and NH₃ on the fourth. The top's reconstruction and cover were chosen, and weren't tested against others. The dopant was relaxed from the lattice's sites. No other form, such as an interstitial, was searched for. For this record DFT relaxed all but the 45 held atoms of the slab's 144 (AlGa₆₂N₆₃H₁₈), in a periodic cell of 11.01 by 11.01 Å at 120° (1.05 nm²) that is 27.5 Å high.", "dft": "Plane-wave PAW DFT in our DFT code, with a cutoff of 510 eV (around which the plane waves fade out), a 2×2 mesh of k-points shifted from Γ by 0.5 and 0.5 of a step, Gaussian smearing of 0.02 eV and a dipole correction. Structures were converged on r²SCAN+rVV10's own forces, to 0.03 eV/Å unless a doubt says otherwise, by our optimiser, in which a learned potential only chooses the next point. Each energy is then a single point with a search for lower electronic states, magnetic ones included. The values in HSE06-D3(BJ), rev-vdW-DF2, RPBE and ωB97M-V are such single points on r²SCAN+rVV10's structures, and not those methods' own minima or saddles. RPBE has no dispersion term, so can put a state that dispersion binds, as it does a large adsorbed molecule, far too high.", "search": "Each slab was relaxed by DFT from the built lattice, with no search for rebuilt forms, so a lower form may exist."}, "known_errors": ["This sort of step missed our check against measurements. Against 6 measured segregation enthalpies on Si(001) and Ge(001), r²SCAN+rVV10 was off by 0.29 eV on average (53% of their mean size), and too low in 4. On the same structures the error was 0.30 eV (53%) in HSE06-D3(BJ), 0.26 eV (47%) in rev-vdW-DF2, 0.28 eV (51%) in RPBE. Of 9 differences over 0.3 eV between those cases, r²SCAN+rVV10 had the right sign in 8, and was off by 0.39 eV (72%) on average. The references are all one laboratory's, from growth that may not have reached equilibrium, and no compound was checked.", "On our structures, mostly of non-metals, VASP's single points repeated 133 of r²SCAN+rVV10's barriers to 0.008 eV on average (1% of their mean size), and 159 reaction energies to 0.012 eV (1%). A finer k-mesh moved such values by under 0.01 eV on average (under 1%), and by 0.17 eV at most.", "Segregation energies can depend more on the k-mesh than that average, where the dopant gives a carrier. A dopant can also give its carrier to the surface's own states, and its energy then needn't have levelled off by the deep reference's layer.", "Energies are electronic ones, extrapolated to no smearing, with no zero-point, thermal or entropy terms and no spin–orbit coupling. They hold for this slab and coverage, and the slab's size wasn't varied for this case."], "values": [{"quantity": "segregation energy to an adatom's place", "definition": "The neutral slab's energy with the Al atom there, less that with it in the sixth atomic layer, so it's negative where the shallower site is favoured. There is one Al atom to 105 Å² of the face, so neither state is the dilute bulk's. Where a layer has several such sites, the lowest counts.", "eV": {"r²SCAN+rVV10": 0.3, "HSE06-D3(BJ)": 0.27, "rev-vdW-DF2": 0.41, "RPBE": 0.45, "ωB97M-V": 0.16}, "agreement": "The slab's 4 methods with dispersion agree on the sign, and span 0.25 eV, or 83% of r²SCAN+rVV10's value. RPBE, without dispersion, has the same sign as r²SCAN+rVV10."}, {"quantity": "segregation energy to the second atomic layer", "definition": "As for the value before, at this site.", "eV": {"r²SCAN+rVV10": -0.04, "HSE06-D3(BJ)": -0.05, "rev-vdW-DF2": -0.02, "RPBE": -0.01}, "agreement": "The slab's 3 methods with dispersion agree on the sign, and span 0.03 eV."}, {"quantity": "segregation energy to the fourth atomic layer", "definition": "As for the value before, at this site.", "eV": {"r²SCAN+rVV10": -0.01, "HSE06-D3(BJ)": -0.02, "rev-vdW-DF2": -0.01, "RPBE": -0.02}, "agreement": "The slab's 3 methods with dispersion agree on the sign, and span 0.01 eV."}], "states": {"about": "All of these are r²SCAN+rVV10's, unless a key names another method. An atom's number is its place in the cell, and a bonded neighbour is any atom within about 1.3 times the sum of the covalent radii, which at a saddle can be a mere contact. A slab's gap and edges are those of the whole thin slab at its k-points, surface states and underside included, so they aren't the material's own. Those points omit Γ, so they can overstate even the slab's gap, and serve only to compare states. The dipole is the whole cell's, and is positive where its positive end is on top.", "each": [{"state": "Al in an adatom's place", "formula": "AlGa₆₂N₆₃H₁₈", "forms_relaxed_by_dft": 1, "bonded_neighbours_Å": {"Al143": "N5 1.85, N8 1.85, N10 1.85"}, "bader_charges_e": {"Al143": 2.33}, "gap_eV": {"r²SCAN+rVV10": 1.24, "HSE06-D3(BJ)": 1.87}, "band_edges_from_the_vacuum_eV": {"r²SCAN+rVV10": {"highest_filled": -4.93, "lowest_empty": -3.69}, "HSE06-D3(BJ)": {"highest_filled": -5.11, "lowest_empty": -3.24}}, "dipole_e_Å": -0.11, "positions_Å": "N5 1.90 3.30 19.35; N8 4.45 4.77 19.35; N10 1.90 6.23 19.35; Al143 2.75 4.77 20.10"}, {"state": "Al in the second atomic layer", "formula": "AlGa₆₂N₆₃H₁₈", "forms_relaxed_by_dft": 2, "bonded_neighbours_Å": {"Al18": "N4 1.79, N30 1.88, N5 1.93, N8 1.93"}, "bader_charges_e": {"Al18": 2.49}, "gap_eV": {"r²SCAN+rVV10": 1.17, "HSE06-D3(BJ)": 1.77}, "band_edges_from_the_vacuum_eV": {"r²SCAN+rVV10": {"highest_filled": -4.95, "lowest_empty": -3.78}, "HSE06-D3(BJ)": {"highest_filled": -5.07, "lowest_empty": -3.3}}, "dipole_e_Å": -0.13, "positions_Å": "N4 4.56 1.64 19.16; N5 1.93 3.28 19.26; N8 4.45 4.73 19.26; Al18 3.72 3.09 18.54; N30 3.67 3.18 16.67"}, {"state": "Al in the fourth atomic layer", "formula": "AlGa₆₂N₆₃H₁₈", "forms_relaxed_by_dft": 2, "bonded_neighbours_Å": {"Al40": "N52 1.88, N30 1.89, N28 1.89, N25 1.89"}, "bader_charges_e": {"Al40": 2.5}, "gap_eV": {"r²SCAN+rVV10": 1.19, "HSE06-D3(BJ)": 1.79}, "band_edges_from_the_vacuum_eV": {"r²SCAN+rVV10": {"highest_filled": -4.98, "lowest_empty": -3.79}, "HSE06-D3(BJ)": {"highest_filled": -5.1, "lowest_empty": -3.31}}, "dipole_e_Å": -0.14, "positions_Å": "N25 3.69 0.04 16.60; N28 6.37 1.59 16.60; N30 3.69 3.14 16.60; Al40 4.59 1.59 15.99; N52 4.59 1.59 14.11"}, {"state": "Al in the sixth atomic layer", "formula": "AlGa₆₂N₆₃H₁₈", "forms_relaxed_by_dft": 2, "bonded_neighbours_Å": {"Al63": "N53 1.89, N49 1.89, N51 1.89, N75 1.89"}, "bader_charges_e": {"Al63": 2.5}, "gap_eV": {"r²SCAN+rVV10": 1.21, "HSE06-D3(BJ)": 1.81}, "band_edges_from_the_vacuum_eV": {"r²SCAN+rVV10": {"highest_filled": -4.99, "lowest_empty": -3.79}, "HSE06-D3(BJ)": {"highest_filled": -5.11, "lowest_empty": -3.3}}, "dipole_e_Å": -0.14, "positions_Å": "N49 1.80 0.05 14.08; N51 -0.86 1.59 14.08; N53 1.81 3.13 14.08; Al63 0.92 1.59 13.43; N75 0.92 1.59 11.54"}]}, "run_times": ["r²SCAN+rVV10 relaxation in our DFT code, with the learned potential PET-MAD choosing the steps, 7 runs (144 atoms): 81 to 549 s each on 16 vCPUs (AMD EPYC, Intel Xeon).", "r²SCAN+rVV10 single point in our DFT code, with a search for lower electronic states, 7 runs (144 atoms): 144 to 405 s each on 16 vCPUs (AMD EPYC, AMD EPYC 9755, Intel Xeon).", "rev-vdW-DF2 single point in our DFT code, with a search for lower electronic states, 4 runs (144 atoms): 87 to 288 s each on 16 vCPUs (AMD EPYC, Intel Xeon).", "RPBE single point in our DFT code, with a search for lower electronic states, 4 runs (144 atoms): 73 to 199 s each on 16 vCPUs (AMD EPYC, Intel Xeon).", "HSE06-D3(BJ) single point in our DFT code, with a search for lower electronic states, 4 runs (144 atoms): 1,046 to 1,914 s each on 16 vCPUs (AMD EPYC, Intel Xeon, Intel Xeon 6975P-C).", "ωB97M-V single point in our DFT code, with a search for lower electronic states, 2 runs (144 atoms): 4,270 to 6,898 s each on 16 vCPUs (AMD EPYC, Intel Xeon)."]}